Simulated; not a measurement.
{"formula": "CaY2As2", "space_group": "P4/mbm", "property": "relaxed structure and formation energy", "method": {"name": "r²SCAN", "program": "dft", "known_error": "On compounds other than oxides and halides in our tests, it missed measured formation enthalpies by 0.06 eV per atom and volumes by 1.6% on average. Its competing phases and elements may have used any of our builds. Put on one zero, their energies agreed within 0.13 meV per atom in nine of ten, but about one magnetic run in fifty ended in another state."}, "notes": ["A learned potential took the relaxation's first steps, and DFT finished it. No distortion of lower symmetry was looked for, except any that an order of spins or orbitals brings, so the crystal may be unstable against one.", "The hull is built from a list of measured and predicted phases of these elements, in the same method. Most of those were relaxed by a learned potential and then loosely by DFT, which in a few left the potential's cell as it was.", "In our tests the cohesive energies of 22 transition metals missed by 0.4 eV per atom on average, and a compound carries its elements' errors in proportion.", "The states at the Fermi level are averaged over about 0.1 eV.", "Our list of phases has no other structure of this formula, so none was compared."], "values": {"formation_energy_eV_per_atom": -1.34, "energy_above_hull_meV_per_atom": 113, "cohesive_energy_eV_per_atom": 4.55, "band_gap_eV": 0.0, "states_at_fermi_level_per_eV_per_atom": 0.17, "unenhanced_sommerfeld_coefficient_mJ_per_K2_per_mol_of_atoms": 0.4, "density_g_per_cm3": 4.98, "volume_Å3_per_atom": 24.51, "magnetic_order": "none", "dimensions_of_bonding": 3, "is_polar": false, "nearest_neighbours_Å": {"Y–As": 2.93, "Ca–As": 2.98}, "neighbours": {"Ca": "4 As at 2.98 Å and 8 Y at 3.57 Å", "Y": "6 As (2 at 2.93 and 4 at 3.12 Å), 1 Y at 3.44 Å and 4 Ca at 3.57 Å [distorted YAs₆ trigonal prism]", "As": "6 Y (2 at 2.93 and 4 at 3.12 Å) and 2 Ca at 2.98 Å"}, "shortest_distances_of_other_pairs_Å": {"Ca–Ca": 3.98}, "lowest_mixture_of_other_formulas": [{"formula": "YAs", "space_group": "Fm-3m", "share_of_atoms": 0.8, "formation_energy_eV_per_atom": -1.816, "structure_is_from": "the Materials Project"}, {"formula": "Ca", "share_of_atoms": 0.2}], "energy_above_that_mixture_meV_per_atom": 113}, "structure": {"cell": {"a": 7.847, "c": 3.98}, "sites": [["Ca", "2a", 0, 0, 0], ["Y", "4h", 0.1548, 0.6548, 0.5], ["As", "4g", 0.3488, 0.8488, 0]], "relaxed_in": "r²SCAN", "before_relaxation": {"source": "a calculated one from the Alexandria database", "space_group": "P4/mbm", "cell": {"a": 7.876, "c": 3.982}, "sites": [["Ca", "2a", 0, 0, 0], ["Y", "4h", 0.1553, 0.6553, 0.5], ["As", "4g", 0.3507, 0.8507, 0]]}}, "notes_on_the_results": {"notes": ["Through its 4 As, Ca shares edges with 8 Y, and corners with 4 Ca (Ca–As–Ca 137°) and 8 Y. Through its 6 As, Y shares faces with 3 Y, edges with 4 Ca and 6 Y, and corners with 4 Ca and 8 Y (Y–As–Y 146°).", "The formation energy is relative to fcc Ca, hcp Y (ferromagnetic in r²SCAN, unlike the real metal; the moments lower that metal by about 40 meV per Y atom) and black As (not its usual form).", "No lower state came from starting with parallel spins.", "It has no gap, as the valence and conduction bands overlap, by at least 0.40 eV."]}, "run_times": {"relaxation_and_ground_state": ["The learned potential PET-MAD, first guess at the structure, which DFT may not use (10 atoms): 9 s on 4 vCPUs (AMD EPYC).", "r²SCAN single point, 5 runs (10 atoms): from 14 s (160 k-points, light settings) to 30 s (350 k-points) on 4 vCPUs (Intel Xeon), summing to 1.8 min.", "r²SCAN relaxation (10 atoms, 160 k-points, 5 steps): 6 s on 16 vCPUs (AMD EPYC).", "r²SCAN single point with band energies, 2 runs (10 atoms, 180 k-points): 10 s (bands at 109 k-points) and 12 s (bands at 314 k-points) on 16 vCPUs.", "r²SCAN single point with band energies, 2 runs (10 atoms, 180 k-points): 14 s (bands at 10 k-points) and 27 s (bands at 23 k-points) on 4 vCPUs (Intel Xeon).", "Together these used 18 vCPU-minutes."]}}